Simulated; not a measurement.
{"material": "amorphous HfSiO₄ on InAs", "family": "amorphous insulators on silicon, germanium and other cubic channels", "design": {"channel": "InAs", "host": "Si", "guest": "Hf", "share": 0.5, "nitrogen": 0}, "what": "one periodic stack of amorphous HfSiO₄ and InAs(001), with two interfaces", "formula": "Hf27In48As40O120Si27", "method": "A stack is periodic, with two abrupt interfaces on InAs(001), and has no native oxide, interlayer, hydrogen or fixed charge. Both of the channel's faces end in In. The insulator has just enough extra anions to take the electrons of the faces' cut bonds. The insulator was melted and quenched between the faces by the learned potential PET-MAD, with every mass set to 25 u, under restraints that keep the channel whole, its back bonds free of anions, the anions apart and the film unpolarised. Then r²SCAN relaxed it for up to about eight steps at one k-point, with the channel's inner planes held, and lined up the two sides by the potentials at their atoms. The insulator's edges are medians over 6 cells of the glass alone, which PET-MAD quenched and r²SCAN relaxed. They are from PBE0 with 1/ε∞ of exact exchange, in one snapshot of PET-MAD's zero-point and 300 K vibrations. The channel's edges are HSE06's at r²SCAN's lattice, with the valence edge raised as spin–orbit coupling raises r²SCAN's. The code is our DFT code, but for the channel's lattice and spin–orbit shift and the glass's ε∞, which are VASP's.", "check_against_measurements": {"summary": "This method failed its check, against internal photoemission from one group on 12 channels and photoemission from seven groups on silicon. Between channels, a change in the insulator's conduction edge over the channel's valence edge was 0.68 eV off (root mean square), where 0.5 was allowed and predicting no change gives 0.70. A change of insulator was 0.69 eV off for electrons, against 0.64, and 0.87 for holes, against 0.92. Without silica, both were about twice as far off as predicting no change. Against internal photoemission, the conduction edges of insulators other than silica lay 0.5 eV too low on silicon, on average, and 0.5 eV too high on germanium. Barriers for holes were 0.7 eV too high on average, and Al₂O₃'s and HfO₂'s on silicon 0.9 to 2.3 eV too high. Nine of the alloy channels weren't compared, SiGe among them. The channel's gap, which the barrier for electrons subtracts, is unchecked, as are the density, the permittivity and the bonds.", "properties": {}}, "caveats": ["The potential feels no long-range field, and it sets where the ions near the interface end up, and so the interface's dipole. Melting eight pairs again in r²SCAN moved their mean barriers by up to 0.7 eV, and the standard errors leave that out.", "A stack has a gap if r²SCAN gives it over 0.3 eV at its one k-point. The others are averaged in, and the mean is unsound if they are the majority.", "By our own rule, a cell is partly crystallised if its cations' strongest Bragg peak is over half a perfect crystal's. Glassy ones have 0.15 to 0.4 of it, and some lie between.", "The hybrid's gaps of these glasses can miss those of real films by about 2 eV either way. Silica's is 9.9 eV against a measured 8.9 (Afanas'ev and Stesmans, 2000)."], "this_stack": {"electron_barrier_ev": 4.706, "hole_barrier_ev": 2.619, "r2scan_gap_at_one_k_point_ev": 1.128}, "mean_of_all_stacks": {"electron_barrier_ev": 4.222, "hole_barrier_ev": 3.103, "percent_with_a_gap": 100.0}, "partly_crystallised": false, "strongest_bragg_peak_of_the_cations": 0.235, "mean_atom_of_the_channel_faces": {"bonds_to_insulator_anions": 2.125, "bonds_to_insulator_cations": 0.188, "bonds_along_the_face": 0.0, "share_with_under_four_bonds": 0.062}, "largest_force_left_ev_angstrom": 0.099, "quench_ps": 13.8, "structure_from_learned_potential": {"lattice_angstrom": [[12.219, 0.0, 0.0], [0.0, 12.219, 0.0], [0.0, 0.0, 35.398]], "sites_fractional": [["In", 0.0307, 0.0289, 0.4404], ["In", 0.249, 0.2642, 0.4241], ["In", 0.976, 0.4927, 0.423], ["In", 0.2867, 0.7499, 0.4348], ["In", 0.4661, 0.9844, 0.4394], ["In", 0.7805, 0.2599, 0.4397], ["In", 0.4817, 0.4708, 0.4291], ["In", 0.6651, 0.7151, 0.4259], ["As", 0.114, 0.3781, 0.3824], ["As", 0.3761, 0.1241, 0.3901], ["As", 0.1289, 0.8708, 0.3975], ["As", 0.3776, 0.616, 0.3854], ["As", 0.6336, 0.3621, 0.3926], ["As", 0.8848, 0.1234, 0.3927], ["As", 0.6055, 0.886, 0.3886], ["As", 0.8496, 0.6359, 0.3913], ["In", 0.9933, 0.2424, 0.3437], ["In", 0.2462, 0.9962, 0.3479], ["In", 0.0, 0.7577, 0.3488], ["In", 0.2478, 0.4999, 0.343], ["In", 0.5027, 0.2475, 0.3462], ["In", 0.7535, 0.0007, 0.3478], ["In", 0.4987, 0.7494, 0.3436], ["In", 0.7439, 0.4953, 0.3458], ["As", 0.125, 0.125, 0.302], ["As", 0.375, 0.375, 0.302], ["As", 0.125, 0.625, 0.302], ["As", 0.375, 0.875, 0.302], ["As", 0.625, 0.125, 0.302], ["As", 0.875, 0.375, 0.302], ["As", 0.625, 0.625, 0.302], ["As", 0.875, 0.875, 0.302], ["In", 0.0, 0.0, 0.2589], ["In", 0.25, 0.25, 0.2589], ["In", 0.0, 0.5, 0.2589], ["In", 0.25, 0.75, 0.2589], ["In", 0.5, 0.0, 0.2589], ["In", 0.75, 0.25, 0.2589], ["In", 0.5, 0.5, 0.2589], ["In", 0.75, 0.75, 0.2589], ["As", 0.125, 0.375, 0.2157], ["As", 0.375, 0.125, 0.2157], ["As", 0.125, 0.875, 0.2157], ["As", 0.375, 0.625, 0.2157], ["As", 0.625, 0.375, 0.2157], ["As", 0.875, 0.125, 0.2157], ["As", 0.625, 0.875, 0.2157], ["As", 0.875, 0.625, 0.2157], ["In", 0.0, 0.25, 0.1726], ["In", 0.25, 0.0, 0.1726], ["In", 0.0, 0.75, 0.1726], ["In", 0.25, 0.5, 0.1726], ["In", 0.5, 0.25, 0.1726], ["In", 0.75, 0.0, 0.1726], ["In", 0.5, 0.75, 0.1726], ["In", 0.75, 0.5, 0.1726], ["As", 0.125, 0.125, 0.1294], ["As", 0.375, 0.375, 0.1294], ["As", 0.125, 0.625, 0.1294], ["As", 0.375, 0.875, 0.1294], ["As", 0.625, 0.125, 0.1294], ["As", 0.875, 0.375, 0.1294], ["As", 0.625, 0.625, 0.1294], ["As", 0.875, 0.875, 0.1294], ["In", 0.9974, 0.0062, 0.0864], ["In", 0.2501, 0.2531, 0.0856], ["In", 0.9974, 0.5019, 0.0885], ["In", 0.2458, 0.7596, 0.0875], ["In", 0.4943, 0.0065, 0.0861], ["In", 0.7476, 0.2519, 0.0859], ["In", 0.4981, 0.5034, 0.0866], ["In", 0.7402, 0.7602, 0.086], ["As", 0.1197, 0.379, 0.0448], ["As", 0.3763, 0.134, 0.0375], ["As", 0.1424, 0.9043, 0.0423], ["As", 0.3748, 0.638, 0.0474], ["As", 0.6264, 0.3823, 0.0423], ["As", 0.8703, 0.1252, 0.0434], ["As", 0.6261, 0.8971, 0.0418], ["As", 0.8733, 0.6301, 0.046], ["In", 0.9978, 0.2488, 0.0032], ["In", 0.2347, 0.0474, 0.988], ["In", 0.0026, 0.7713, 0.0147], ["In", 0.2302, 0.5274, 0.0088], ["In", 0.5302, 0.2361, 0.9977], ["In", 0.7479, 0.0156, 0.9927], ["In", 0.4871, 0.7764, 0.0057], ["In", 0.7816, 0.4825, 0.003], ["O", 0.5512, 0.4966, 0.8065], ["O", 0.2771, 0.1142, 0.9333], ["O", 0.9785, 0.5552, 0.8452], ["O", 0.132, 0.2765, 0.799], ["O", 0.8724, 0.1613, 0.734], ["O", 0.0728, 0.8126, 0.6069], ["O", 0.7141, 0.0269, 0.9319], ["O", 0.6055, 0.4998, 0.6977], ["Si", 0.1772, 0.2036, 0.5001], ["O", 0.6809, 0.7109, 0.5919], ["O", 0.3318, 0.3088, 0.705], ["Si", 0.7502, 0.4188, 0.5685], ["Hf", 0.4988, 0.365, 0.6977], ["O", 0.0209, 0.7651, 0.8511], ["O", 0.4804, 0.8277, 0.8124], ["O", 0.7358, 0.1304, 0.8658], ["O", 0.057, 0.7512, 0.6775], ["Hf", 0.8031, 0.2651, 0.7008], ["O", 0.3706, 0.8533, 0.9708], ["Hf", 0.5878, 0.9494, 0.7841], ["O", 0.1866, 0.6174, 0.8454], ["O", 0.6106, 0.117, 0.5427], ["Hf", 0.5035, 0.6239, 0.6778], ["Hf", 0.8882, 0.0514, 0.7734], ["O", 0.5986, 0.7789, 0.6655], ["O", 0.6275, 0.9561, 0.8397], ["O", 0.3846, 0.9573, 0.648], ["Hf", 0.8454, 0.0395, 0.6301], ["O", 0.4401, 0.031, 0.8796], ["O", 0.6633, 0.3482, 0.9124], ["Si", 0.0652, 0.6421, 0.8609], ["O", 0.4605, 0.0521, 0.7927], ["Si", 0.9013, 0.3044, 0.6175], ["O", 0.9462, 0.9395, 0.7412], ["Si", 0.6373, 0.4713, 0.9224], ["O", 0.7122, 0.8522, 0.768], ["Si", 0.3325, 0.3907, 0.8742], ["Si", 0.1283, 0.1516, 0.8154], ["O", 0.1149, 0.486, 0.5414], ["O", 0.6401, 0.2756, 0.6854], ["O", 0.4147, 0.7845, 0.8985], ["O", 0.5465, 0.6458, 0.458], ["Hf", 0.412, 0.7429, 0.7683], ["Hf", 0.2124, 0.4842, 0.4927], ["O", 0.8578, 0.9166, 0.8355], ["O", 0.5301, 0.2256, 0.4832], ["O", 0.9037, 0.3834, 0.9763], ["O", 0.3225, 0.3963, 0.4543], ["O", 0.9332, 0.2566, 0.5234], ["O", 0.8785, 0.8997, 0.9863], ["Si", 0.6163, 0.13, 0.4962], ["O", 0.373, 0.25, 0.7911], ["O", 0.04, 0.6029, 0.6192], ["O", 0.1278, 0.3713, 0.7276], ["Si", 0.7906, 0.7458, 0.7616], ["O", 0.011, 0.3507, 0.5977], ["Hf", 0.2324, 0.4455, 0.691], ["O", 0.0206, 0.0909, 0.7998], ["O", 0.346, 0.4731, 0.5274], ["O", 0.5186, 0.4535, 0.4874], ["O", 0.204, 0.9142, 0.6827], ["O", 0.9909, 0.9711, 0.6511], ["O", 0.7852, 0.4478, 0.8156], ["O", 0.1214, 0.1374, 0.534], ["O", 0.6883, 0.182, 0.9828], ["Si", 0.3557, 0.1238, 0.7803], ["O", 0.0604, 0.5253, 0.4722], ["O", 0.7667, 0.3729, 0.747], ["O", 0.9643, 0.3873, 0.7767], ["O", 0.8267, 0.7324, 0.9438], ["O", 0.262, 0.1247, 0.6671], ["O", 0.1572, 0.1455, 0.4579], ["O", 0.1256, 0.6411, 0.9815], ["Hf", 0.7531, 0.9612, 0.8789], ["O", 0.5979, 0.1801, 0.6155], ["O", 0.8851, 0.7486, 0.6389], ["O", 0.398, 0.4947, 0.6834], ["O", 0.8133, 0.7082, 0.8602], ["O", 0.1171, 0.1497, 0.862], ["Hf", 0.7333, 0.8104, 0.6313], ["O", 0.3871, 0.7474, 0.6848], ["Hf", 0.8237, 0.5392, 0.8586], ["Hf", 0.6823, 0.7016, 0.9235], ["O", 0.98, 0.9979, 0.5822], ["O", 0.7183, 0.0756, 0.7901], ["Si", 0.596, 0.2197, 0.5715], ["O", 0.8277, 0.2417, 0.8075], ["O", 0.5242, 0.595, 0.6235], ["O", 0.2674, 0.7905, 0.7513], ["O", 0.4693, 0.2006, 0.6751], ["Si", 0.0147, 0.7226, 0.6343], ["O", 0.7096, 0.5333, 0.9546], ["O", 0.0251, 0.7986, 0.9529], ["Si", 0.2595, 0.9966, 0.6531], ["O", 0.8063, 0.3952, 0.6096], ["O", 0.8395, 0.7414, 0.7195], ["O", 0.2409, 0.0896, 0.8019], ["Hf", 0.4976, 0.8857, 0.8657], ["O", 0.5146, 0.1966, 0.9387], ["Si", 0.3487, 0.1797, 0.6953], ["O", 0.1845, 0.9971, 0.6146], ["Si", 0.8967, 0.7883, 0.8351], ["O", 0.6635, 0.5611, 0.8886], ["O", 0.4839, 0.2856, 0.5622], ["O", 0.8831, 0.1818, 0.6001], ["Si", 0.2468, 0.5453, 0.8131], ["O", 0.3494, 0.1096, 0.734], ["Hf", 0.4024, 0.1701, 0.9014], ["O", 0.8679, 0.4482, 0.9029], ["Hf", 0.9686, 0.4036, 0.5091], ["Hf", 0.4302, 0.3232, 0.5117], ["Hf", 0.4903, 0.3476, 0.809], ["O", 0.3682, 0.6426, 0.9529], ["O", 0.5093, 0.6519, 0.5505], ["O", 0.9599, 0.0217, 0.4918], ["O", 0.2064, 0.4284, 0.6371], ["Hf", 0.4965, 0.8982, 0.6832], ["O", 0.6403, 0.8391, 0.8955], ["O", 0.7964, 0.9235, 0.6719], ["O", 0.3304, 0.4961, 0.901], ["O", 0.8575, 0.2356, 0.9266], ["O", 0.7514, 0.9436, 0.6012], ["O", 0.4943, 0.8818, 0.7396], ["O", 0.525, 0.3667, 0.7513], ["O", 0.612, 0.2499, 0.8206], ["Hf", 0.6216, 0.5219, 0.7572], ["O", 0.2037, 0.5973, 0.7017], ["O", 0.5837, 0.0331, 0.6774], ["O", 0.3398, 0.6167, 0.794], ["O", 0.0689, 0.6286, 0.9072], ["O", 0.7287, 0.6326, 0.7704], ["O", 0.5832, 0.0147, 0.4774], ["Si", 0.3867, 0.5147, 0.942], ["Hf", 0.2265, 0.7581, 0.7001], ["Hf", 0.1074, 0.4736, 0.5974], ["O", 0.2638, 0.2919, 0.8946], ["Hf", 0.965, 0.1061, 0.5375], ["O", 0.6953, 0.3016, 0.559], ["O", 0.8886, 0.9156, 0.9088], ["Hf", 0.1363, 0.2011, 0.9139], ["O", 0.5857, 0.7222, 0.964], ["O", 0.9133, 0.3039, 0.6632], ["Si", 0.5912, 0.617, 0.5849], ["O", 0.096, 0.145, 0.9688], ["O", 0.2173, 0.7724, 0.9268], ["O", 0.3058, 0.2193, 0.5061], ["O", 0.8443, 0.4606, 0.5395], ["O", 0.5125, 0.4805, 0.9372], ["O", 0.7533, 0.1402, 0.6629], ["O", 0.1294, 0.3286, 0.4931], ["Si", 0.6088, 0.1564, 0.6611], ["Si", 0.0964, 0.3778, 0.7714], ["O", 0.1557, 0.4892, 0.7868], ["O", 0.444, 0.3174, 0.8686], ["O", 0.2982, 0.6287, 0.4795], ["O", 0.0459, 0.3312, 0.9244], ["O", 0.8928, 0.75, 0.7915], ["Hf", 0.7011, 0.193, 0.9252], ["Hf", 0.4509, 0.5945, 0.504], ["Si", 0.718, 0.1753, 0.8217], ["Si", 0.0637, 0.9447, 0.6126], ["Si", 0.8386, 0.3625, 0.786], ["Hf", 0.9273, 0.8563, 0.6951], ["O", 0.3299, 0.4393, 0.9733], ["O", 0.8888, 0.3833, 0.4581], ["O", 0.3116, 0.4374, 0.8323], ["O", 0.514, 0.6422, 0.7399], ["Si", 0.8988, 0.8426, 0.9452], ["O", 0.7385, 0.1678, 0.4841], ["Si", 0.3467, 0.7677, 0.9365], ["O", 0.3682, 0.8687, 0.4607], ["Si", 0.9158, 0.3551, 0.93], ["Si", 0.1138, 0.7027, 0.9409], ["O", 0.6524, 0.5059, 0.5715]]}, "structure_after_r2scan": {"lattice_angstrom": [[12.219, 0.0, 0.0], [0.0, 12.219, 0.0], [0.0, 0.0, 35.398]], "sites_fractional": [["In", 0.0265, 0.0185, 0.4399], ["In", 0.2453, 0.2594, 0.424], ["In", 0.9746, 0.4903, 0.4233], ["In", 0.2868, 0.7395, 0.4358], ["In", 0.4626, 0.9805, 0.4377], ["In", 0.779, 0.2563, 0.4398], ["In", 0.482, 0.4675, 0.4282], ["In", 0.6618, 0.7137, 0.4286], ["As", 0.1113, 0.3746, 0.3824], ["As", 0.3741, 0.122, 0.3893], ["As", 0.128, 0.8635, 0.3974], ["As", 0.3758, 0.6108, 0.3849], ["As", 0.6339, 0.3591, 0.392], ["As", 0.8829, 0.1193, 0.3926], ["As", 0.6044, 0.8806, 0.388], ["As", 0.8478, 0.6347, 0.392], ["In", 0.9906, 0.2394, 0.344], ["In", 0.2433, 0.9929, 0.3485], ["In", 0.9975, 0.7539, 0.3491], ["In", 0.2444, 0.4965, 0.3431], ["In", 0.5014, 0.2463, 0.3464], ["In", 0.7515, 0.9984, 0.3481], ["In", 0.4958, 0.7458, 0.3438], ["In", 0.7434, 0.4947, 0.3463], ["As", 0.125, 0.125, 0.302], ["As", 0.375, 0.375, 0.302], ["As", 0.125, 0.625, 0.302], ["As", 0.375, 0.875, 0.302], ["As", 0.625, 0.125, 0.302], ["As", 0.875, 0.375, 0.302], ["As", 0.625, 0.625, 0.302], ["As", 0.875, 0.875, 0.302], ["In", 0.0, 0.0, 0.2589], ["In", 0.25, 0.25, 0.2589], ["In", 0.0, 0.5, 0.2589], ["In", 0.25, 0.75, 0.2589], ["In", 0.5, 0.0, 0.2589], ["In", 0.75, 0.25, 0.2589], ["In", 0.5, 0.5, 0.2589], ["In", 0.75, 0.75, 0.2589], ["As", 0.125, 0.375, 0.2157], ["As", 0.375, 0.125, 0.2157], ["As", 0.125, 0.875, 0.2157], ["As", 0.375, 0.625, 0.2157], ["As", 0.625, 0.375, 0.2157], ["As", 0.875, 0.125, 0.2157], ["As", 0.625, 0.875, 0.2157], ["As", 0.875, 0.625, 0.2157], ["In", 0.0, 0.25, 0.1726], ["In", 0.25, 0.0, 0.1726], ["In", 0.0, 0.75, 0.1726], ["In", 0.25, 0.5, 0.1726], ["In", 0.5, 0.25, 0.1726], ["In", 0.75, 0.0, 0.1726], ["In", 0.5, 0.75, 0.1726], ["In", 0.75, 0.5, 0.1726], ["As", 0.125, 0.125, 0.1294], ["As", 0.375, 0.375, 0.1294], ["As", 0.125, 0.625, 0.1294], ["As", 0.375, 0.875, 0.1294], ["As", 0.625, 0.125, 0.1294], ["As", 0.875, 0.375, 0.1294], ["As", 0.625, 0.625, 0.1294], ["As", 0.875, 0.875, 0.1294], ["In", 0.0012, 0.0027, 0.0854], ["In", 0.2519, 0.2504, 0.085], ["In", 0.0, 0.499, 0.0876], ["In", 0.2513, 0.7542, 0.0867], ["In", 0.497, 0.0028, 0.0847], ["In", 0.7501, 0.249, 0.0851], ["In", 0.503, 0.4983, 0.0859], ["In", 0.7437, 0.7557, 0.0852], ["As", 0.1194, 0.3726, 0.0435], ["As", 0.3753, 0.1287, 0.0363], ["As", 0.1474, 0.8995, 0.0411], ["As", 0.3783, 0.6304, 0.0462], ["As", 0.6306, 0.377, 0.04], ["As", 0.8722, 0.12, 0.0422], ["As", 0.6283, 0.8895, 0.0404], ["As", 0.8762, 0.625, 0.0441], ["In", 0.999, 0.2418, 0.0003], ["In", 0.2321, 0.0419, 0.9863], ["In", 0.0088, 0.7647, 0.0133], ["In", 0.2359, 0.517, 0.0075], ["In", 0.5308, 0.2281, 0.9961], ["In", 0.7527, 0.0054, 0.9915], ["In", 0.4938, 0.7639, 0.0031], ["In", 0.7914, 0.4727, 0.0007], ["O", 0.5491, 0.4801, 0.8064], ["O", 0.2739, 0.0909, 0.9302], ["O", 0.9751, 0.5367, 0.8445], ["O", 0.1312, 0.2499, 0.7936], ["O", 0.8633, 0.1147, 0.7334], ["O", 0.0773, 0.7882, 0.6043], ["O", 0.7186, 0.0116, 0.9309], ["O", 0.6116, 0.4834, 0.6984], ["Si", 0.1771, 0.1905, 0.4969], ["O", 0.6859, 0.6885, 0.5913], ["O", 0.3386, 0.2889, 0.7034], ["Si", 0.7547, 0.3954, 0.5698], ["Hf", 0.5079, 0.345, 0.6971], ["O", 0.0236, 0.7443, 0.8501], ["O", 0.4865, 0.8105, 0.8117], ["O", 0.7366, 0.1156, 0.8649], ["O", 0.0638, 0.7281, 0.6753], ["Hf", 0.8088, 0.2267, 0.7002], ["O", 0.3766, 0.8344, 0.9676], ["Hf", 0.593, 0.9353, 0.7832], ["O", 0.185, 0.5898, 0.8467], ["O", 0.6127, 0.0983, 0.5399], ["Hf", 0.5065, 0.604, 0.6777], ["Hf", 0.8853, 0.0027, 0.7729], ["O", 0.6031, 0.76, 0.6647], ["O", 0.6349, 0.9336, 0.8383], ["O", 0.3918, 0.9382, 0.6462], ["Hf", 0.8513, 0.0144, 0.6275], ["O", 0.4493, 0.011, 0.8785], ["O", 0.66, 0.3316, 0.9106], ["Si", 0.0638, 0.6205, 0.861], ["O", 0.4652, 0.0344, 0.7895], ["Si", 0.907, 0.2757, 0.6172], ["O", 0.966, 0.9068, 0.7398], ["Si", 0.6419, 0.4558, 0.9212], ["O", 0.7441, 0.8642, 0.7654], ["Si", 0.3384, 0.3691, 0.8738], ["Si", 0.1273, 0.1256, 0.8104], ["O", 0.1148, 0.4628, 0.5402], ["O", 0.6459, 0.25, 0.6848], ["O", 0.4204, 0.761, 0.8965], ["O", 0.5421, 0.6326, 0.4571], ["Hf", 0.4142, 0.7242, 0.7689], ["Hf", 0.2127, 0.4727, 0.4916], ["O", 0.8626, 0.897, 0.8339], ["O", 0.532, 0.2097, 0.4808], ["O", 0.9122, 0.3754, 0.9715], ["O", 0.323, 0.3918, 0.4517], ["O", 0.9381, 0.2409, 0.5196], ["O", 0.8858, 0.8916, 0.9847], ["Si", 0.619, 0.1142, 0.4938], ["O", 0.3748, 0.2301, 0.7877], ["O", 0.0439, 0.5786, 0.6176], ["O", 0.1316, 0.356, 0.7249], ["Si", 0.7943, 0.7388, 0.7599], ["O", 0.0164, 0.3262, 0.5983], ["Hf", 0.2406, 0.4265, 0.6889], ["O", 0.0169, 0.0636, 0.7975], ["O", 0.3466, 0.4559, 0.5261], ["O", 0.5202, 0.4387, 0.4862], ["O", 0.2107, 0.8942, 0.6804], ["O", 0.998, 0.9465, 0.6486], ["O", 0.7826, 0.4471, 0.8058], ["O", 0.1252, 0.1259, 0.5317], ["O", 0.6865, 0.1692, 0.9814], ["Si", 0.3582, 0.104, 0.7765], ["O", 0.0619, 0.5172, 0.4719], ["O", 0.7774, 0.341, 0.7427], ["O", 0.9689, 0.3728, 0.775], ["O", 0.8334, 0.7201, 0.9441], ["O", 0.2663, 0.1055, 0.664], ["O", 0.1543, 0.1325, 0.455], ["O", 0.1284, 0.63, 0.9809], ["Hf", 0.7573, 0.9467, 0.8778], ["O", 0.5987, 0.1582, 0.613], ["O", 0.8902, 0.7253, 0.6372], ["O", 0.4055, 0.4726, 0.6817], ["O", 0.8149, 0.6898, 0.86], ["O", 0.1249, 0.1291, 0.8574], ["Hf", 0.7382, 0.7879, 0.6306], ["O", 0.3915, 0.7303, 0.6837], ["Hf", 0.8188, 0.5215, 0.8541], ["Hf", 0.6915, 0.6847, 0.9223], ["O", 0.9886, 0.9754, 0.5795], ["O", 0.7186, 0.0637, 0.7906], ["Si", 0.5986, 0.1993, 0.5695], ["O", 0.8287, 0.2377, 0.8094], ["O", 0.5262, 0.5761, 0.6235], ["O", 0.2735, 0.7745, 0.7504], ["O", 0.4734, 0.1829, 0.6714], ["Si", 0.0197, 0.6991, 0.6324], ["O", 0.7225, 0.5175, 0.9511], ["O", 0.0322, 0.7888, 0.9514], ["Si", 0.2661, 0.9763, 0.6506], ["O", 0.8105, 0.3657, 0.6105], ["O", 0.8431, 0.7213, 0.7183], ["O", 0.2417, 0.0662, 0.7962], ["Hf", 0.5052, 0.8646, 0.8652], ["O", 0.5117, 0.1775, 0.9379], ["Si", 0.3539, 0.1607, 0.6919], ["O", 0.1918, 0.9725, 0.6119], ["Si", 0.8994, 0.7679, 0.8345], ["O", 0.6628, 0.5448, 0.8867], ["O", 0.4864, 0.2654, 0.5595], ["O", 0.8891, 0.1571, 0.5962], ["Si", 0.2484, 0.5239, 0.8135], ["O", 0.3569, 0.0881, 0.7302], ["Hf", 0.4028, 0.1472, 0.9003], ["O", 0.8606, 0.4242, 0.897], ["Hf", 0.9703, 0.3902, 0.5086], ["Hf", 0.4332, 0.3071, 0.5098], ["Hf", 0.49, 0.3293, 0.807], ["O", 0.3723, 0.6235, 0.9522], ["O", 0.5148, 0.6287, 0.5506], ["O", 0.9593, 0.0071, 0.4915], ["O", 0.2158, 0.4097, 0.6348], ["Hf", 0.5007, 0.8775, 0.6826], ["O", 0.6474, 0.8234, 0.8955], ["O", 0.804, 0.902, 0.6701], ["O", 0.3482, 0.4747, 0.9], ["O", 0.8547, 0.2196, 0.9269], ["O", 0.7575, 0.9184, 0.5991], ["O", 0.5085, 0.8566, 0.7394], ["O", 0.5313, 0.3506, 0.7508], ["O", 0.6143, 0.2373, 0.8196], ["Hf", 0.6232, 0.5099, 0.7582], ["O", 0.2146, 0.5787, 0.6998], ["O", 0.5861, 0.0136, 0.6769], ["O", 0.3383, 0.6014, 0.7955], ["O", 0.0656, 0.6115, 0.9074], ["O", 0.7076, 0.6437, 0.7695], ["O", 0.5865, 0.0001, 0.4739], ["Si", 0.395, 0.4958, 0.9422], ["Hf", 0.2318, 0.7399, 0.6993], ["Hf", 0.1115, 0.4494, 0.5965], ["O", 0.2649, 0.2762, 0.895], ["Hf", 0.9693, 0.0924, 0.5372], ["O", 0.6987, 0.2808, 0.5576], ["O", 0.8935, 0.8997, 0.9067], ["Hf", 0.1363, 0.1835, 0.9092], ["O", 0.5946, 0.7035, 0.9629], ["O", 0.9211, 0.2633, 0.6626], ["Si", 0.5957, 0.5947, 0.5853], ["O", 0.0971, 0.1398, 0.9664], ["O", 0.2221, 0.7505, 0.9241], ["O", 0.3071, 0.2066, 0.5004], ["O", 0.8482, 0.4405, 0.5412], ["O", 0.5227, 0.4655, 0.941], ["O", 0.7546, 0.1152, 0.6582], ["O", 0.1314, 0.3158, 0.4886], ["Si", 0.6111, 0.1353, 0.6588], ["Si", 0.0999, 0.3578, 0.7688], ["O", 0.1615, 0.4657, 0.7862], ["O", 0.4445, 0.2902, 0.8669], ["O", 0.2988, 0.6183, 0.48], ["O", 0.0422, 0.3121, 0.9164], ["O", 0.8928, 0.7262, 0.7912], ["Hf", 0.6993, 0.1775, 0.9237], ["Hf", 0.4512, 0.5775, 0.5044], ["Si", 0.7219, 0.1644, 0.8209], ["Si", 0.0705, 0.9207, 0.6101], ["Si", 0.8424, 0.3474, 0.7826], ["Hf", 0.9354, 0.8328, 0.693], ["O", 0.334, 0.4222, 0.9731], ["O", 0.8873, 0.3795, 0.4574], ["O", 0.3154, 0.4162, 0.832], ["O", 0.5054, 0.6168, 0.7398], ["Si", 0.9047, 0.8309, 0.9441], ["O", 0.7404, 0.1537, 0.4815], ["Si", 0.3513, 0.7469, 0.9344], ["O", 0.3653, 0.8644, 0.4587], ["Si", 0.9149, 0.3386, 0.9257], ["Si", 0.1162, 0.688, 0.9398], ["O", 0.6568, 0.4819, 0.5739]]}, "definitions": "The barrier for holes is the channel's valence edge less the insulator's, and that for electrons is the insulator's conduction edge less the channel's. By our own rule, the glass's valence edge passes over one filled level for every 20 anions, which in oxides usually puts it 0.2 to 0.7 eV under the highest, and with nitrogen can put it further. Its conduction edge passes over up to as many empty levels that are spread over fewer than ten atoms.", "run_times": ["r²SCAN and HSE06 on the channel's crystal in our DFT code (8 atoms): 52 s on 16 vCPUs (AMD EPYC).", "melt, quench and vibrations of the glass with PET-MAD, 6 runs (108 atoms): 848 to 2,033 s each on 4 vCPUs (AMD EPYC, Intel Xeon).", "r²SCAN relaxation of the glass in our DFT code, 6 runs (108 atoms): 125 to 521 s each on 16 vCPUs (AMD EPYC, Intel Xeon).", "levels of the glass in our DFT code, once with HSE06 and twice with dielectric-dependent PBE0, 6 runs (108 atoms): 339 to 556 s each on 16 vCPUs (AMD EPYC).", "melt and quench of the insulator on the channel with PET-MAD, 10 runs (262 atoms): 692 to 3,668 s each on 16 vCPUs (AMD EPYC, Intel Xeon).", "r²SCAN relaxation of the stack in our DFT code, 10 runs (262 atoms): 321 to 1,070 s each on 16 vCPUs (AMD EPYC, Intel Xeon)."]}